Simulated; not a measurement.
{"formula": "ZrWMoO8", "space_group": "P3m1", "property": "spin–orbit splittings at the band edges", "method": {"name": "r²SCAN with spin–orbit coupling", "program": "dft", "known_error": "In our tests on 11 semiconductors with no atom heavier than tellurium, r²SCAN's split-off energies were typically 5% under the measured ones (in Carrier and Wei, arXiv:cond-mat/0403409), while its gaps are usually too narrow, and its spin splittings have had only one test against measurement (Sakano et al., arXiv:1205.3005)."}, "notes": ["The bands, and so the gap, were made self-consistent with spin–orbit coupling, with no atom moved.", "The remaining notes are on the crystal's structure and ground state.", "In a wide-gap oxide of Ti, V, Nb, Ta, Mo or W, the gap in r²SCAN+rVV10 is typically 0 to 15% below the measured edge of absorption, by our tests."], "caution": "The crystal's structure or ground state is in some doubt; see the notes after the results.", "structure": {"cell": {"a": 5.938, "c": 5.476}, "sites": [["Zr", "1a", 0, 0, 0], ["W", "1b", "1/3", "2/3", 0.3131], ["Mo", "1c", "2/3", "1/3", 0.689], ["O", "1b", "1/3", "2/3", 0.6272], ["O", "1c", "2/3", "1/3", 0.3783], ["O", "3d", 0.1671, 0.8329, 0.2132], ["O", "3d", 0.832, 0.168, 0.7893]], "relaxed_in": "r²SCAN+rVV10", "starting_structure": "a calculated one from the Materials Project"}, "values": {"r²SCAN_gap_without_the_coupling_eV": 3.75, "r²SCAN_gap_with_the_coupling_eV": 3.69, "valence_top_at": "Γ", "conduction_bottom_at": "Γ", "valence_spin_splitting_meV": 0, "valence_spin_splitting_coefficient_α_eV_Å": "under 0.05", "conduction_spin_splitting_meV": 0, "conduction_spin_splitting_coefficient_α_eV_Å": "under 0.05"}, "ground_state": {"method": "r²SCAN+rVV10", "program": "dft", "energy_above_hull_meV_per_atom": 58, "magnetic_order": "none"}, "notes_on_the_results": {"notes": ["Without the coupling, neither edge is a threefold level that lies clear of the other bands, so no split-off energy is given.", "Spins at the valence edge: the band's two branches lie within 1 meV of each other. Near Γ they have no splitting that is linear in k, or one with a coefficient under 0.05 eV Å. The fit gives about 0.009, which is too small to be resolved here.", "Spins at the conduction edge: the band's two branches lie within 1 meV of each other. Near Γ they have no splitting that is linear in k, or one with a coefficient under 0.05 eV Å. The fit gives about 0.019, which is too small to be resolved here.", "The remaining notes are on the crystal's structure and ground state.", "The crystal's relaxation moved far from the starting structure.", "Another structure of this formula, one from the Materials Project in space group R3, lies 19 meV per atom below the crystal."]}, "run_times": {"this_property": ["r²SCAN single point, 2 runs (11 atoms): 8 s (80 k-points) and 20 s (336 k-points) on 4 vCPUs (AMD EPYC).", "r²SCAN single point with band energies, 2 runs (11 atoms, 80 k-points): 10 s (bands at 16 k-points) and 15 s (bands at 52 k-points) on 4 vCPUs (AMD EPYC).", "r²SCAN+SOC single point with band energies (11 atoms, 80 k-points, with a search for the band edges over many further k-points): 19 s on 16 vCPUs (AMD EPYC).", "Together these used 8.6 vCPU-minutes."]}}